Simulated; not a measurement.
{"formula": "TcBr3", "space_group": "Pmmn", "property": "altermagnetism and spin splitting", "method": {"name": "r²SCAN+rVV10", "program": "dft", "known_error": "Its classing of a given order agreed with a second analysis for all 137 antiferromagnets in our tests, so it is as sure as the calculated order and structure."}, "notes": ["In the calculated order, spins are opposed in all of the Tc–Tc pairs at 2.74 Å and in none at 3.29 Å. The real crystal's pattern can be another.", "The remaining notes are on the crystal's structure and ground state.", "A real form can lie above another if it is made at high pressure or temperature. DFT can also misrank two forms, as r²SCAN puts rutile above anatase, and hcp Co above bcc.", "Without a U, the gap in r²SCAN+rVV10 of a compound with moments on an open d shell can be several times too narrow.", "r²SCAN+rVV10 can choose the wrong magnetic order, or give one to a crystal that really has none."], "caution": "The crystal's structure or ground state is in some doubt; see the notes after the results.", "values": {"is_altermagnet": false, "largest_spin_moment_within_a_sphere_μB": 1.01, "best_other_order_less_best_altermagnet_meV_per_magnetic_atom": -38}, "structure": {"origin_choice": 2, "cell": {"a": 6.026, "b": 11.197, "c": 6.47}, "sites": [["Tc", "4f", 0.023, 0.25, 0.242], ["Br", "2a", 0.25, 0.25, 0.9167], ["Br", "2b", 0.25, 0.75, 0.4559], ["Br", "4e", 0.25, 0.0869, 0.404], ["Br", "4e", 0.25, 0.599, 0.9086]], "relaxed_in": "r²SCAN+rVV10", "starting_structure": "a measured one from the Crystallography Open Database"}, "ground_state": {"method": "r²SCAN+rVV10", "program": "dft", "energy_above_hull_meV_per_atom": 31, "magnetic_order": "antiferromagnetic"}, "notes_on_the_results": {"notes": ["It isn't an altermagnet, since a translation takes one spin's atoms to the other's, which makes the two spins' bands the same at every k-point. Of the orders that were searched, the best altermagnet lies 38 meV per Tc higher. That compares the best order of each sort on the structure and k-points of the search's rougher runs, and so leaves out what each gains by relaxing.", "The remaining notes are on the crystal's structure and ground state.", "Another structure of this formula, one built by analogy with a form of TcCl₃, in space group R-3m, lies 22 meV per atom below the crystal.", "In its magnetic order, a distortion shifts atoms by up to 0.04 Å, which is averaged out in the structure that is given."]}}